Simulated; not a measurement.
{"formula": "Ru4Zn3", "space_group": "I4/mmm", "property": "Bader charges", "method": {"name": "r²SCAN, with Bader's analysis of the density", "program": "our DFT code", "known_error": "In our tests on over 100 crystals, our DFT code's and VASP's mean charges of an element differed by 0.01 e in the median, and by about 0.3 e at most, in perchlorates, where our DFT code's match a calculation with all the electrons."}, "notes": ["Sites are numbered by element in the order of the structure's list, and are given only where an element's atoms differ by 0.05 e or more.", "A Bader charge is not an oxidation state: in a salt it's usually smaller, and in an alloy it also counts how the atoms share the space.", "Our own script averages the atoms' charges, and gives any maximum of the density on a bond between two like atoms of a non-metal or metalloid to those atoms.", "Electrons between the atoms, as in an electride, count as an atom's unless the density has a maximum there."], "structure": {"cell": {"a": 2.787, "c": 24.422}, "sites": [["Ru", "4e", 0, 0, 0.1423], ["Ru", "4e", 0, 0, 0.4252], ["Zn", "2a", 0, 0, 0], ["Zn", "4e", 0, 0, 0.286]], "relaxed_in": "r²SCAN", "starting_structure": "a calculated one from the Alexandria database"}, "values": {"mean_charges_e": {"Ru": -0.14, "Zn": 0.18}, "charges_of_unlike_sites_e": {"Zn1": 0.24, "Zn2": 0.15}, "mean_basin_volumes_Å3": {"Ru": 14.7, "Zn": 12.1}}, "ground_state": {"method": "r²SCAN", "program": "our DFT code", "energy_above_hull_meV_per_atom": 52, "magnetic_order": "none"}, "run_times": {"this_property": ["Our DFT code, r²SCAN single point with Bader charges (7 atoms, 900 k-points): 36 s on 4 vCPUs (AMD EPYC)."]}}